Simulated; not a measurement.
{"formula": "K5ReO6", "space_group": "C2/m", "property": "elastic stiffness", "method": {"name": "r²SCAN, from the stresses under strains of about 1% with the atoms relaxed, at 0 K", "program": "dft", "known_error": "In our tests of r²SCAN on semiconductors and insulators without moments, the bulk modulus was typically 6% from the measured one (167 crystals), and the shear modulus 4%, mostly too high (57)."}, "notes": ["The constants are the independent ones, in Voigt's notation, with x along a and y in the plane of a and b.", "The first three moduli are a polycrystal's, as Hill's means of Reuss's and Voigt's bounds, and they give the sound speeds and the Debye temperature. The hydrostatic bulk modulus is a single crystal's, in the limit of zero pressure. The minimum conductivity is Cahill's estimate of what vibrations alone would carry in the same solid fully disordered, at high temperature, and isn't the crystal's.", "An elastically stable crystal can still have unstable vibrations.", "The values leave out spin–orbit coupling.", "The remaining notes are on the crystal's structure and ground state.", "The gap in r²SCAN is typically 20 to 30% too narrow, by our tests."], "structure": {"cell": {"a": 6.337, "b": 10.846, "c": 6.166, "beta": 110.65}, "sites": [["K", "2a", 0, 0, 0], ["K", "4g", 0, 0.3322, 0], ["K", "4h", 0, 0.1662, 0.5], ["Re", "2d", 0, 0.5, 0.5], ["O", "4i", 0.3195, 0, 0.6875], ["O", "8j", 0.1868, 0.3763, 0.6921]], "relaxed_in": "r²SCAN", "starting_structure": "a calculated one, made by putting other elements into a structure from the Materials Project or the Crystallography Open Database and relaxing it with the learned potential PET-OMat"}, "values": {"bulk_modulus_GPa": 44.2, "shear_modulus_GPa": 25.0, "young_modulus_GPa": 63.1, "poisson_ratio": 0.26, "elastically_stable": true, "elastic_constants_GPa": {"C11": 89.3, "C12": 31.7, "C13": 25.0, "C22": 82.8, "C23": 9.3, "C33": 96.5, "C44": 12.7, "C55": 31.2, "C66": 25.2, "C15": 10.1, "C25": -3.0, "C35": 1.7, "C46": -3.1}, "density_g_per_cm3": 4.0, "hydrostatic_bulk_modulus_GPa": 43.8, "bulk_modulus_bounds_GPa": [43.8, 44.5], "shear_modulus_bounds_GPa": [22.6, 27.3], "universal_anisotropy_index": 1.1, "bulk_over_shear_modulus": 1.77, "young_moduli_along_x_y_z_GPa": [68.6, 70.1, 89.5], "linear_compressibilities_along_x_y_z_per_TPa": [6.0, 8.83, 7.98], "longitudinal_sound_speed_km_per_s": 4.4, "transverse_sound_speed_km_per_s": 2.5, "mean_sound_speed_km_per_s": 2.78, "debye_temperature_K": 325, "minimum_lattice_thermal_conductivity_W_per_m_K": 0.81}, "ground_state": {"method": "r²SCAN", "program": "dft", "energy_above_hull_meV_per_atom": 0, "magnetic_order": "none"}, "run_times": {"this_property": ["r²SCAN relaxation in a fixed cell for the elastic constants, 9 runs (12 atoms, 96 k-points): from 5 s (1 step) to 18 s (4 steps) on 16 vCPUs, summing to 1.7 min."]}}